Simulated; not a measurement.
{"formula": "Rb2Mg3GeAs4", "space_group": "C222", "property": "electric field gradients and quadrupole couplings", "method": {"name": "r²SCAN+rVV10", "program": "dft", "known_error": "In our tests on 74 crystals, 83 quadrupole couplings of various elements lay typically 10% from the measured ones, and within 25% four times in five, though small ones can be far off."}, "notes": ["The gradients are for atoms at rest. Vzz is the tensor's principal value of largest size. A coupling is the size of eQVzz/h, for the isotope's tabulated quadrupole moment Q (Stone, IAEA, INDC(NDS)-0833, 2021). A site's number counts its element's sites in the structure's order."], "caution": "Some of these results are doubtful; see the notes after them.", "values": {"sites": {"Rb": {"Vzz_1e21_V_per_m2": -1.95, "asymmetry": 0.89, "isotope": "87Rb", "quadrupole_coupling_size_MHz": 6.29, "highest_NQR_line_MHz": 3.54}, "Mg1": {"Vzz_1e21_V_per_m2": -0.43, "asymmetry": 0.79, "isotope": "25Mg", "quadrupole_coupling_size_MHz": 2.07, "highest_NQR_line_MHz": 0.566}, "Mg2": {"Vzz_1e21_V_per_m2": 1.27, "asymmetry": 0.0, "isotope": "25Mg", "quadrupole_coupling_size_MHz": 6.1, "highest_NQR_line_MHz": 1.83}, "Mg3": {"Vzz_1e21_V_per_m2": -0.42, "asymmetry": 0.82, "isotope": "25Mg", "quadrupole_coupling_size_MHz": 2.03, "highest_NQR_line_MHz": 0.553}, "Ge": {"Vzz_1e21_V_per_m2": 0.72, "asymmetry": 0.01, "isotope": "73Ge", "quadrupole_coupling_size_MHz": 3.42, "highest_NQR_line_MHz": 0.57}, "As": {"Vzz_1e21_V_per_m2": 21.9, "asymmetry": 0.27, "Vzz_axis": "towards a neighbouring Ge", "isotope": "75As", "quadrupole_coupling_size_MHz": 165, "highest_NQR_line_MHz": 83.3}}}, "structure": {"cell": {"a": 6.097, "b": 14.47, "c": 6.094}, "sites": [["Rb", "4k", 0.25, 0.25, 0.2545], ["Mg", "2a", 0, 0, 0], ["Mg", "2b", 0, 0.5, 0], ["Mg", "2c", 0.5, 0, 0.5], ["Ge", "2d", 0, 0, 0.5], ["As", "8l", 0.2334, 0.1037, 0.7336]], "relaxed_in": "r²SCAN+rVV10", "starting_structure": "a calculated one, made by putting other elements into a structure from the Materials Project or the Crystallography Open Database and relaxing it with the learned potential PET-OMat"}, "ground_state": {"method": "r²SCAN+rVV10", "program": "dft", "energy_above_hull_meV_per_atom": 10, "magnetic_order": "none"}, "notes_on_the_results": {"notes": ["By Löwdin's projections, As's p orbital along the axis of Vzz holds 1.16 electrons, and the two across it 1.65 each on average. These counts move charge from anions to cations, so they compare only between sites with like neighbours, and to about 0.03 electron. In our tests such counts followed large changes of a gradient, but not always those of about 10%.", "Where the asymmetry is near 1, Vzz's sign and axis say little.", "The remaining notes are on the crystal's structure and ground state.", "At its size, the gap in r²SCAN+rVV10 is typically 20 to 40% too narrow, by our tests, and can be under half the real one."]}, "run_times": {"this_property": ["r²SCAN+rVV10 single point with electric field gradients (10 atoms, 144 k-points): 41 s on 4 vCPUs (Intel Xeon).", "r²SCAN+rVV10 single point (10 atoms, 144 k-points): 56 s on 4 vCPUs (Intel Xeon).", "Together these used 6.5 vCPU-minutes."]}}